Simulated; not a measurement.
{"material": "amorphous Hf₀.₆Zr₀.₄O₂ on SiGe", "family": "amorphous insulators on silicon, germanium and other cubic channels", "design": {"channel": "SiGe", "host": "Hf", "guest": "Zr", "share": 0.4, "nitrogen": 0}, "what": "one periodic stack of amorphous Hf₀.₆Zr₀.₄O₂ and SiGe(001), with two interfaces", "formula": "Hf24Zr16Ge44O96Si44", "method": "A stack is periodic, with two abrupt interfaces on SiGe(001), and has no native oxide, interlayer, hydrogen or fixed charge. The insulator has just enough extra anions to take the electrons of the faces' cut bonds. The channel is an unstrained, ordered cell of eight atoms, and not a random alloy. The insulator was melted and quenched between the faces by the learned potential PET-MAD, with every mass set to 25 u, under restraints that keep the channel whole, its back bonds free of anions, the anions apart and the film unpolarised. Then r²SCAN relaxed it for up to about eight steps at one k-point, with the channel's inner planes held, and lined up the two sides by the potentials at their atoms. The insulator's edges are medians over 6 cells of the glass alone, which PET-MAD quenched and r²SCAN relaxed. They are from PBE0 with 1/ε∞ of exact exchange, in one snapshot of PET-MAD's zero-point and 300 K vibrations. The channel's edges are HSE06's at r²SCAN's lattice, with the valence edge raised as spin–orbit coupling raises r²SCAN's. The code is our DFT code, but for the channel's lattice and spin–orbit shift and the glass's ε∞, which are VASP's.", "check_against_measurements": {"summary": "This method failed its check, against internal photoemission from one group on 12 channels and photoemission from seven groups on silicon. Between channels, a change in the insulator's conduction edge over the channel's valence edge was 0.68 eV off (root mean square), where 0.5 was allowed and predicting no change gives 0.70. A change of insulator was 0.69 eV off for electrons, against 0.64, and 0.87 for holes, against 0.92. Without silica, both were about twice as far off as predicting no change. Against internal photoemission, the conduction edges of insulators other than silica lay 0.5 eV too low on silicon, on average, and 0.5 eV too high on germanium. Barriers for holes were 0.7 eV too high on average, and Al₂O₃'s and HfO₂'s on silicon 0.9 to 2.3 eV too high. Nine of the alloy channels weren't compared, SiGe among them. The channel's gap, which the barrier for electrons subtracts, is unchecked, as are the density, the permittivity and the bonds.", "properties": {}}, "caveats": ["The potential feels no long-range field, and it sets where the ions near the interface end up, and so the interface's dipole. Melting eight pairs again in r²SCAN moved their mean barriers by up to 0.7 eV, and the standard errors leave that out.", "A stack has a gap if r²SCAN gives it over 0.3 eV at its one k-point. The others are averaged in, and the mean is unsound if they are the majority.", "By our own rule, a cell is partly crystallised if its cations' strongest Bragg peak is over half a perfect crystal's. Glassy ones have 0.15 to 0.4 of it, and some lie between.", "The hybrid's gaps of these glasses can miss those of real films by about 2 eV either way. Silica's is 9.9 eV against a measured 8.9 (Afanas'ev and Stesmans, 2000)."], "this_stack": {"electron_barrier_ev": 2.183, "hole_barrier_ev": 2.733, "r2scan_gap_at_one_k_point_ev": 0.457}, "mean_of_all_stacks": {"electron_barrier_ev": 1.803, "hole_barrier_ev": 3.114, "percent_with_a_gap": 90.0}, "partly_crystallised": false, "strongest_bragg_peak_of_the_cations": 0.363, "mean_atom_of_the_channel_faces": {"bonds_to_insulator_anions": 2.0, "bonds_to_insulator_cations": 0.0, "bonds_along_the_face": 0.0, "share_with_under_four_bonds": 0.062}, "largest_force_left_ev_angstrom": 0.105, "quench_ps": 13.8, "structure_from_learned_potential": {"lattice_angstrom": [[11.106, 0.0, 0.0], [0.0, 11.106, 0.0], [0.0, 0.0, 31.083]], "sites_fractional": [["Si", 0.977, 0.9812, 0.4489], ["Ge", 0.2595, 0.2826, 0.4449], ["Si", 0.0222, 0.5234, 0.4457], ["Ge", 0.2244, 0.7409, 0.4457], ["Si", 0.5282, 0.0216, 0.4498], ["Ge", 0.7362, 0.248, 0.4571], ["Si", 0.4811, 0.48, 0.4508], ["Ge", 0.763, 0.7752, 0.4472], ["Si", 0.1197, 0.3854, 0.3987], ["Ge", 0.3802, 0.1267, 0.4057], ["Si", 0.1116, 0.8787, 0.4009], ["Ge", 0.3826, 0.6282, 0.4053], ["Si", 0.6191, 0.3715, 0.4047], ["Ge", 0.8737, 0.1337, 0.4063], ["Si", 0.6228, 0.8849, 0.4011], ["Ge", 0.8765, 0.6276, 0.4031], ["Si", 0.0014, 0.2489, 0.3585], ["Ge", 0.2476, 0.0029, 0.3598], ["Si", 0.9999, 0.7488, 0.3567], ["Ge", 0.2526, 0.508, 0.3573], ["Si", 0.5015, 0.2493, 0.3583], ["Ge", 0.7522, 0.0066, 0.3579], ["Si", 0.504, 0.7518, 0.3589], ["Ge", 0.7442, 0.4993, 0.3599], ["Si", 0.1223, 0.125, 0.3126], ["Ge", 0.3778, 0.375, 0.3126], ["Si", 0.1223, 0.625, 0.3126], ["Ge", 0.3778, 0.875, 0.3126], ["Si", 0.6223, 0.125, 0.3126], ["Ge", 0.8778, 0.375, 0.3126], ["Si", 0.6223, 0.625, 0.3126], ["Ge", 0.8778, 0.875, 0.3126], ["Si", 0.0027, 0.0, 0.268], ["Ge", 0.2472, 0.25, 0.268], ["Si", 0.0027, 0.5, 0.268], ["Ge", 0.2472, 0.75, 0.268], ["Si", 0.5027, 0.0, 0.268], ["Ge", 0.7472, 0.25, 0.268], ["Si", 0.5027, 0.5, 0.268], ["Ge", 0.7472, 0.75, 0.268], ["Si", 0.1223, 0.375, 0.2233], ["Ge", 0.3778, 0.125, 0.2233], ["Si", 0.1223, 0.875, 0.2233], ["Ge", 0.3778, 0.625, 0.2233], ["Si", 0.6223, 0.375, 0.2233], ["Ge", 0.8778, 0.125, 0.2233], ["Si", 0.6223, 0.875, 0.2233], ["Ge", 0.8778, 0.625, 0.2233], ["Si", 0.0027, 0.25, 0.1787], ["Ge", 0.2472, 0.0, 0.1787], ["Si", 0.0027, 0.75, 0.1787], ["Ge", 0.2472, 0.5, 0.1787], ["Si", 0.5027, 0.25, 0.1787], ["Ge", 0.7472, 0.0, 0.1787], ["Si", 0.5027, 0.75, 0.1787], ["Ge", 0.7472, 0.5, 0.1787], ["Si", 0.1223, 0.125, 0.134], ["Ge", 0.3778, 0.375, 0.134], ["Si", 0.1223, 0.625, 0.134], ["Ge", 0.3778, 0.875, 0.134], ["Si", 0.6223, 0.125, 0.134], ["Ge", 0.8778, 0.375, 0.134], ["Si", 0.6223, 0.625, 0.134], ["Ge", 0.8778, 0.875, 0.134], ["Si", 0.0064, 0.9972, 0.0902], ["Ge", 0.2521, 0.2462, 0.0863], ["Si", 0.9995, 0.5011, 0.0883], ["Ge", 0.2526, 0.7512, 0.0873], ["Si", 0.5092, 0.995, 0.0877], ["Ge", 0.7483, 0.2499, 0.0917], ["Si", 0.5005, 0.5043, 0.0882], ["Ge", 0.7461, 0.7544, 0.0855], ["Si", 0.1151, 0.3713, 0.0447], ["Ge", 0.4001, 0.1288, 0.0407], ["Si", 0.1393, 0.8914, 0.0437], ["Ge", 0.3896, 0.6357, 0.0395], ["Si", 0.6261, 0.375, 0.0479], ["Ge", 0.8757, 0.1212, 0.0504], ["Si", 0.6105, 0.8654, 0.0378], ["Ge", 0.8886, 0.6344, 0.0394], ["Si", 0.997, 0.2329, 0.0034], ["Ge", 0.2886, 0.0026, 0.9885], ["Si", 0.0486, 0.7431, 0.0003], ["Ge", 0.2362, 0.5098, 0.0029], ["Si", 0.5451, 0.2403, 0.9971], ["Ge", 0.7387, 0.0169, 0.0014], ["Si", 0.5087, 0.7172, 0.9758], ["Ge", 0.7329, 0.5102, 0.0007], ["O", 0.4977, 0.3176, 0.9555], ["Hf", 0.2736, 0.1458, 0.7783], ["O", 0.4987, 0.1948, 0.6375], ["O", 0.2223, 0.557, 0.5751], ["O", 0.2506, 0.8084, 0.4951], ["O", 0.9343, 0.2213, 0.5438], ["Hf", 0.8963, 0.12, 0.5962], ["Zr", 0.0619, 0.2355, 0.8433], ["O", 0.3798, 0.6921, 0.7495], ["O", 0.5168, 0.5175, 0.7072], ["O", 0.7056, 0.4103, 0.6594], ["O", 0.3604, 0.9317, 0.7086], ["O", 0.4699, 0.9437, 0.4871], ["O", 0.2855, 0.8326, 0.5965], ["Hf", 0.8179, 0.7813, 0.8085], ["O", 0.33, 0.439, 0.7543], ["Hf", 0.3607, 0.8858, 0.5362], ["O", 0.6174, 0.6236, 0.8738], ["O", 0.4345, 0.6509, 0.9324], ["O", 0.4283, 0.1738, 0.8792], ["O", 0.3091, 0.4851, 0.6479], ["Hf", 0.5637, 0.5028, 0.9156], ["Zr", 0.8844, 0.4021, 0.54], ["O", 0.9386, 0.923, 0.8268], ["O", 0.0701, 0.1272, 0.9769], ["O", 0.165, 0.8324, 0.798], ["O", 0.106, 0.8607, 0.7056], ["O", 0.5012, 0.7775, 0.8127], ["O", 0.3802, 0.2037, 0.7294], ["O", 0.0732, 0.4044, 0.6692], ["O", 0.7079, 0.7283, 0.4971], ["O", 0.8623, 0.6415, 0.8478], ["O", 0.3234, 0.8614, 0.9638], ["O", 0.7309, 0.4452, 0.9466], ["Hf", 0.325, 0.0142, 0.876], ["O", 0.7238, 0.1725, 0.8883], ["Hf", 0.316, 0.7472, 0.8072], ["O", 0.8478, 0.8241, 0.6782], ["O", 0.8422, 0.9427, 0.5964], ["O", 0.5764, 0.8187, 0.946], ["Zr", 0.6175, 0.6348, 0.5414], ["O", 0.7672, 0.1055, 0.6871], ["Hf", 0.1703, 0.4219, 0.6127], ["O", 0.8385, 0.9878, 0.9571], ["O", 0.676, 0.393, 0.8729], ["O", 0.3052, 0.0537, 0.6447], ["O", 0.0645, 0.0755, 0.5926], ["O", 0.1353, 0.5932, 0.7232], ["Hf", 0.8632, 0.7702, 0.6185], ["O", 0.8626, 0.2665, 0.6316], ["O", 0.1234, 0.5103, 0.8052], ["O", 0.0255, 0.7154, 0.6368], ["O", 0.9582, 0.1211, 0.8884], ["O", 0.8053, 0.6, 0.6344], ["Zr", 0.4572, 0.0754, 0.693], ["O", 0.1137, 0.6463, 0.8875], ["O", 0.8406, 0.011, 0.7543], ["Hf", 0.5664, 0.6745, 0.7543], ["Hf", 0.0098, 0.5414, 0.8526], ["Hf", 0.2939, 0.4288, 0.8205], ["O", 0.7387, 0.4928, 0.5497], ["O", 0.5729, 0.0193, 0.7404], ["Hf", 0.6791, 0.2317, 0.6512], ["O", 0.2654, 0.4182, 0.958], ["O", 0.3235, 0.7132, 0.6647], ["Zr", 0.6428, 0.9533, 0.5971], ["Zr", 0.5727, 0.248, 0.8494], ["O", 0.3778, 0.01, 0.8058], ["Hf", 0.7201, 0.928, 0.7099], ["Hf", 0.5603, 0.9556, 0.8036], ["Zr", 0.3101, 0.5639, 0.7065], ["O", 0.9127, 0.5443, 0.7098], ["O", 0.674, 0.8387, 0.7663], ["Hf", 0.8981, 0.4383, 0.6533], ["O", 0.6731, 0.3265, 0.7894], ["Zr", 0.3634, 0.1394, 0.5955], ["O", 0.4272, 0.2882, 0.8058], ["Hf", 0.0421, 0.9275, 0.7693], ["Zr", 0.8194, 0.3082, 0.914], ["Zr", 0.52, 0.7819, 0.8855], ["Zr", 0.007, 0.0042, 0.9362], ["Hf", 0.8175, 0.0563, 0.8456], ["O", 0.7122, 0.8955, 0.8452], ["O", 0.4531, 0.7291, 0.5491], ["O", 0.5376, 0.5378, 0.4931], ["O", 0.8756, 0.8836, 0.4632], ["O", 0.4382, 0.4087, 0.8811], ["O", 0.9846, 0.4491, 0.5919], ["O", 0.2964, 0.1047, 0.9396], ["O", 0.9105, 0.2987, 0.969], ["O", 0.4831, 0.9996, 0.5738], ["O", 0.9372, 0.7742, 0.759], ["O", 0.9031, 0.4532, 0.7975], ["Hf", 0.1184, 0.1395, 0.5346], ["O", 0.1815, 0.2587, 0.4926], ["O", 0.0459, 0.0324, 0.4905], ["O", 0.5521, 0.513, 0.7892], ["O", 0.6256, 0.7248, 0.6951], ["O", 0.1553, 0.9355, 0.9025], ["O", 0.9595, 0.4635, 0.4874], ["O", 0.903, 0.1852, 0.8096], ["O", 0.1511, 0.6451, 0.9804], ["O", 0.6256, 0.1219, 0.4638], ["O", 0.9563, 0.3778, 0.8784], ["O", 0.2059, 0.3394, 0.872], ["Zr", 0.7848, 0.1929, 0.7495], ["O", 0.6578, 0.1113, 0.8137], ["O", 0.3743, 0.3862, 0.4621], ["Hf", 0.3341, 0.295, 0.919], ["O", 0.0316, 0.8162, 0.9546], ["Zr", 0.3488, 0.6533, 0.601], ["O", 0.1377, 0.0693, 0.7522], ["O", 0.2774, 0.0553, 0.5433], ["O", 0.3293, 0.5935, 0.8356], ["O", 0.5037, 0.9584, 0.871], ["O", 0.7034, 0.1285, 0.5947], ["Hf", 0.5082, 0.3633, 0.7505], ["Hf", 0.2022, 0.7673, 0.9213], ["Hf", 0.6306, 0.5777, 0.6565], ["O", 0.2344, 0.2697, 0.5859], ["O", 0.6046, 0.5976, 0.9782], ["O", 0.1528, 0.2919, 0.7886], ["O", 0.1226, 0.6204, 0.4598], ["O", 0.5266, 0.5787, 0.6057], ["O", 0.902, 0.3076, 0.7253], ["O", 0.3302, 0.814, 0.8736], ["O", 0.6881, 0.7709, 0.588], ["Hf", 0.0015, 0.7081, 0.7013], ["O", 0.6145, 0.2505, 0.7144], ["O", 0.6481, 0.1444, 0.9815], ["Zr", 0.0222, 0.4386, 0.7477], ["Zr", 0.7262, 0.4946, 0.8158], ["Zr", 0.2486, 0.8797, 0.6637], ["O", 0.1943, 0.1115, 0.8425], ["O", 0.7378, 0.6343, 0.777], ["O", 0.5989, 0.9601, 0.658]]}, "structure_after_r2scan": {"lattice_angstrom": [[11.106, 0.0, 0.0], [0.0, 11.106, 0.0], [0.0, 0.0, 31.083]], "sites_fractional": [["Si", 0.9755, 0.9775, 0.4495], ["Ge", 0.2561, 0.2795, 0.446], ["Si", 0.0192, 0.5198, 0.445], ["Ge", 0.2189, 0.7377, 0.4467], ["Si", 0.5233, 0.0171, 0.4503], ["Ge", 0.729, 0.243, 0.461], ["Si", 0.479, 0.4756, 0.4508], ["Ge", 0.7601, 0.7732, 0.448], ["Si", 0.1187, 0.3816, 0.3988], ["Ge", 0.3764, 0.1248, 0.4062], ["Si", 0.1113, 0.8772, 0.4006], ["Ge", 0.3797, 0.6273, 0.4054], ["Si", 0.6205, 0.3681, 0.4044], ["Ge", 0.8702, 0.1339, 0.4067], ["Si", 0.6215, 0.8823, 0.4017], ["Ge", 0.8726, 0.626, 0.4031], ["Si", 0.9993, 0.2471, 0.3586], ["Ge", 0.2469, 0.0013, 0.3594], ["Si", 0.9979, 0.7473, 0.3573], ["Ge", 0.2509, 0.5054, 0.3579], ["Si", 0.4999, 0.2482, 0.3592], ["Ge", 0.7513, 0.0048, 0.3587], ["Si", 0.5029, 0.7507, 0.359], ["Ge", 0.7425, 0.4971, 0.3594], ["Si", 0.1223, 0.125, 0.3126], ["Ge", 0.3778, 0.375, 0.3126], ["Si", 0.1223, 0.625, 0.3126], ["Ge", 0.3778, 0.875, 0.3126], ["Si", 0.6223, 0.125, 0.3126], ["Ge", 0.8778, 0.375, 0.3126], ["Si", 0.6223, 0.625, 0.3126], ["Ge", 0.8778, 0.875, 0.3126], ["Si", 0.0027, 0.0, 0.268], ["Ge", 0.2472, 0.25, 0.268], ["Si", 0.0027, 0.5, 0.268], ["Ge", 0.2472, 0.75, 0.268], ["Si", 0.5027, 0.0, 0.268], ["Ge", 0.7472, 0.25, 0.268], ["Si", 0.5027, 0.5, 0.268], ["Ge", 0.7472, 0.75, 0.268], ["Si", 0.1223, 0.375, 0.2233], ["Ge", 0.3778, 0.125, 0.2233], ["Si", 0.1223, 0.875, 0.2233], ["Ge", 0.3778, 0.625, 0.2233], ["Si", 0.6223, 0.375, 0.2233], ["Ge", 0.8778, 0.125, 0.2233], ["Si", 0.6223, 0.875, 0.2233], ["Ge", 0.8778, 0.625, 0.2233], ["Si", 0.0027, 0.25, 0.1787], ["Ge", 0.2472, 0.0, 0.1787], ["Si", 0.0027, 0.75, 0.1787], ["Ge", 0.2472, 0.5, 0.1787], ["Si", 0.5027, 0.25, 0.1787], ["Ge", 0.7472, 0.0, 0.1787], ["Si", 0.5027, 0.75, 0.1787], ["Ge", 0.7472, 0.5, 0.1787], ["Si", 0.1223, 0.125, 0.134], ["Ge", 0.3778, 0.375, 0.134], ["Si", 0.1223, 0.625, 0.134], ["Ge", 0.3778, 0.875, 0.134], ["Si", 0.6223, 0.125, 0.134], ["Ge", 0.8778, 0.375, 0.134], ["Si", 0.6223, 0.625, 0.134], ["Ge", 0.8778, 0.875, 0.134], ["Si", 0.0067, 0.9956, 0.0908], ["Ge", 0.2517, 0.2451, 0.0869], ["Si", 0.9994, 0.4988, 0.0888], ["Ge", 0.2546, 0.7488, 0.0875], ["Si", 0.508, 0.9939, 0.0873], ["Ge", 0.7486, 0.2486, 0.0928], ["Si", 0.5, 0.5036, 0.0886], ["Ge", 0.7465, 0.7526, 0.0859], ["Si", 0.1118, 0.3656, 0.0454], ["Ge", 0.3948, 0.1255, 0.0402], ["Si", 0.1364, 0.8856, 0.0443], ["Ge", 0.386, 0.6288, 0.0385], ["Si", 0.6247, 0.3713, 0.0493], ["Ge", 0.8721, 0.1164, 0.0515], ["Si", 0.6093, 0.8605, 0.0374], ["Ge", 0.8863, 0.6284, 0.0397], ["Si", 0.9935, 0.2265, 0.005], ["Ge", 0.28, 0.9949, 0.9897], ["Si", 0.0451, 0.7361, 0.0021], ["Ge", 0.2331, 0.5008, 0.0044], ["Si", 0.5438, 0.2376, 0.9988], ["Ge", 0.7359, 0.0127, 0.0025], ["Si", 0.5132, 0.7107, 0.9786], ["Ge", 0.7336, 0.5016, 0.0023], ["O", 0.495, 0.3135, 0.957], ["Hf", 0.2657, 0.1325, 0.7799], ["O", 0.4929, 0.1841, 0.6396], ["O", 0.2142, 0.5516, 0.5743], ["O", 0.2423, 0.8051, 0.4961], ["O", 0.9292, 0.2146, 0.545], ["Hf", 0.8909, 0.1147, 0.5976], ["Zr", 0.0548, 0.2226, 0.8451], ["O", 0.3674, 0.6801, 0.7502], ["O", 0.5061, 0.5055, 0.7082], ["O", 0.6973, 0.4016, 0.6586], ["O", 0.3511, 0.92, 0.7087], ["O", 0.4634, 0.9392, 0.4874], ["O", 0.2792, 0.8253, 0.5971], ["Hf", 0.8077, 0.7696, 0.8093], ["O", 0.3185, 0.4273, 0.7549], ["Hf", 0.3551, 0.8806, 0.5371], ["O", 0.6088, 0.6064, 0.8742], ["O", 0.4366, 0.6402, 0.9353], ["O", 0.4222, 0.1609, 0.8808], ["O", 0.2983, 0.4756, 0.6475], ["Hf", 0.557, 0.4894, 0.9192], ["Zr", 0.8737, 0.394, 0.537], ["O", 0.9298, 0.91, 0.8281], ["O", 0.0663, 0.1176, 0.9797], ["O", 0.1535, 0.8199, 0.7984], ["O", 0.0943, 0.8492, 0.7058], ["O", 0.4919, 0.7644, 0.8133], ["O", 0.3732, 0.1901, 0.7308], ["O", 0.0611, 0.3998, 0.6657], ["O", 0.7042, 0.7257, 0.4977], ["O", 0.8489, 0.6335, 0.85], ["O", 0.314, 0.8563, 0.9631], ["O", 0.7299, 0.4351, 0.9487], ["Hf", 0.3179, 0.0024, 0.8778], ["O", 0.7148, 0.1593, 0.8895], ["Hf", 0.3058, 0.7374, 0.8083], ["O", 0.8385, 0.8127, 0.6785], ["O", 0.8361, 0.9371, 0.5984], ["O", 0.5765, 0.8093, 0.9461], ["Zr", 0.6116, 0.6317, 0.5419], ["O", 0.7585, 0.094, 0.6896], ["Hf", 0.1608, 0.4153, 0.6111], ["O", 0.834, 0.9823, 0.958], ["O", 0.6687, 0.3791, 0.8765], ["O", 0.2974, 0.0447, 0.6448], ["O", 0.0579, 0.0668, 0.5934], ["O", 0.1221, 0.5795, 0.7249], ["Hf", 0.8554, 0.7622, 0.6184], ["O", 0.8583, 0.2571, 0.6351], ["O", 0.1061, 0.4912, 0.8078], ["O", 0.0135, 0.6973, 0.6374], ["O", 0.95, 0.1114, 0.8909], ["O", 0.7902, 0.5948, 0.6335], ["Zr", 0.4488, 0.0631, 0.6937], ["O", 0.1002, 0.6354, 0.8895], ["O", 0.8333, 0.9964, 0.7559], ["Hf", 0.5536, 0.663, 0.7548], ["Hf", 0.9949, 0.5313, 0.8548], ["Hf", 0.2809, 0.4152, 0.821], ["O", 0.732, 0.4884, 0.5498], ["O", 0.5646, 0.0098, 0.7413], ["Hf", 0.6736, 0.2226, 0.6538], ["O", 0.2636, 0.4108, 0.9592], ["O", 0.3081, 0.7025, 0.6651], ["Zr", 0.6373, 0.9482, 0.5975], ["Zr", 0.5657, 0.2371, 0.8509], ["O", 0.3688, 0.995, 0.8074], ["Hf", 0.7112, 0.9156, 0.7107], ["Hf", 0.5515, 0.9432, 0.8047], ["Zr", 0.2955, 0.5525, 0.7072], ["O", 0.8988, 0.5308, 0.7089], ["O", 0.6639, 0.8281, 0.767], ["Hf", 0.889, 0.4354, 0.6498], ["O", 0.6568, 0.3164, 0.7937], ["Zr", 0.3575, 0.1328, 0.5965], ["O", 0.4145, 0.2757, 0.8074], ["Hf", 0.0305, 0.9158, 0.7696], ["Zr", 0.8128, 0.2936, 0.9156], ["Zr", 0.5147, 0.7678, 0.887], ["Zr", 0.0037, 0.9955, 0.9382], ["Hf", 0.8094, 0.0424, 0.8478], ["O", 0.7026, 0.8822, 0.8463], ["O", 0.4456, 0.7229, 0.5493], ["O", 0.534, 0.5332, 0.4933], ["O", 0.8728, 0.8817, 0.4634], ["O", 0.4332, 0.3967, 0.8828], ["O", 0.9733, 0.4419, 0.5886], ["O", 0.2882, 0.0968, 0.9407], ["O", 0.9072, 0.2897, 0.9701], ["O", 0.4767, 0.9936, 0.5745], ["O", 0.9267, 0.7599, 0.7597], ["O", 0.8833, 0.4485, 0.7999], ["Hf", 0.1139, 0.1357, 0.5361], ["O", 0.1794, 0.2547, 0.4938], ["O", 0.0442, 0.029, 0.4907], ["O", 0.5366, 0.5032, 0.7907], ["O", 0.616, 0.7138, 0.6959], ["O", 0.1469, 0.9245, 0.903], ["O", 0.9538, 0.4576, 0.4857], ["O", 0.8949, 0.1707, 0.8122], ["O", 0.1484, 0.6391, 0.9824], ["O", 0.6194, 0.118, 0.4658], ["O", 0.9484, 0.3658, 0.88], ["O", 0.1994, 0.3256, 0.8741], ["Zr", 0.7728, 0.1774, 0.7528], ["O", 0.6518, 0.0977, 0.8145], ["O", 0.3732, 0.3811, 0.462], ["Hf", 0.3278, 0.2848, 0.92], ["O", 0.0242, 0.8077, 0.9564], ["Zr", 0.3399, 0.6457, 0.6013], ["O", 0.1307, 0.0551, 0.7538], ["O", 0.2705, 0.0482, 0.5447], ["O", 0.3117, 0.5816, 0.835], ["O", 0.4957, 0.944, 0.8722], ["O", 0.698, 0.1234, 0.5963], ["Hf", 0.4964, 0.352, 0.7522], ["Hf", 0.1929, 0.7568, 0.9219], ["Hf", 0.6191, 0.5669, 0.6574], ["O", 0.224, 0.2607, 0.5858], ["O", 0.6077, 0.5908, 0.9804], ["O", 0.1465, 0.2771, 0.7908], ["O", 0.1178, 0.6175, 0.4601], ["O", 0.5182, 0.5736, 0.6061], ["O", 0.895, 0.2894, 0.7313], ["O", 0.322, 0.799, 0.8748], ["O", 0.6821, 0.7678, 0.587], ["Hf", 0.9911, 0.6953, 0.7021], ["O", 0.6097, 0.2446, 0.7167], ["O", 0.6486, 0.1438, 0.9832], ["Zr", 0.9998, 0.4278, 0.7508], ["Zr", 0.7062, 0.4889, 0.8198], ["Zr", 0.2377, 0.871, 0.664], ["O", 0.1876, 0.0987, 0.8443], ["O", 0.7222, 0.6244, 0.7794], ["O", 0.5922, 0.9498, 0.6586]]}, "definitions": "The barrier for holes is the channel's valence edge less the insulator's, and that for electrons is the insulator's conduction edge less the channel's. By our own rule, the glass's valence edge passes over one filled level for every 20 anions, which in oxides usually puts it 0.2 to 0.7 eV under the highest, and with nitrogen can put it further. Its conduction edge passes over up to as many empty levels that are spread over fewer than ten atoms.", "run_times": ["r²SCAN and HSE06 on the channel's crystal in our DFT code (8 atoms): 40 s on 16 vCPUs (AMD EPYC).", "melt, quench and vibrations of the glass with PET-MAD, 6 runs (99 atoms): 1,323 to 3,395 s each on 4 vCPUs (AMD EPYC, Intel Xeon).", "r²SCAN relaxation of the glass in our DFT code, 6 runs (99 atoms): 97 to 280 s each on 16 vCPUs (AMD EPYC, Intel Xeon).", "levels of the glass in our DFT code, once with HSE06 and twice with dielectric-dependent PBE0, 6 runs (99 atoms): 339 to 911 s each on 16 vCPUs (AMD EPYC, Intel Xeon).", "melt and quench of the insulator on the channel with PET-MAD, 10 runs (224 atoms): 705 to 1,333 s each on 16 vCPUs (AMD EPYC, Intel Xeon).", "r²SCAN relaxation of the stack in our DFT code, 10 runs (224 atoms): 188 to 501 s each on 16 vCPUs (AMD EPYC, Intel Xeon)."]}